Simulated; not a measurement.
{"formula": "RuS2", "space_group": "Pa-3", "property": "lattice thermal conductivity", "of": {"temperature_K": 300}, "method": {"name": "the phonons' Boltzmann equation with three-phonon, four-phonon and isotope scattering, and wave-like tunnelling between branches, on forces from r²SCAN", "program": "Our DFT code, phono3py 4.13 and FourPhonon 1.3, with our own scripts for the force constants", "known_error": "In our test of r²SCAN near 300 K on 44 crystals that are bonded in three dimensions, it lay typically 13% above single crystals' measured values and 50% above polycrystals', and one in ten was off by a factor of 2."}, "notes": ["The conductivity is a mean over directions, for the perfect lattice as it is at 0 K, whether or not that survives to this temperature.", "The force constants were fitted to the forces in 62 randomly displaced supercells, with Born charges found by perturbation theory in our DFT code with r²SCAN.", "The strongest bonds set the cubic forces' share, which says little of a loosely held atom.", "The carriers' medians are weighted by the heat that each mode carries, and that of the free path needn't be the product of the other two. These medians follow whichever modes still carry the heat, so more scattering can raise them.", "Branches are counted from the lowest at each wavevector.", "The phonons' mesh has 729 wavevectors, and a listed mode's share of the heat is that of all its equivalent wavevectors together. The modes nearest Γ also stand for the longer waves that the mesh misses, so their shares, and those of the lowest frequencies, depend on the mesh.", "Tunnelling between branches is in the conductivity, and is left out of the shares of the heat and of the medians.", "The grains' walls are taken to scatter every phonon.", "Wavevectors q are in the reciprocal axes of the conventional cell."], "values": {"conductivity_W_per_m_K": 29, "isotopically_pure_conductivity_W_per_m_K": 32, "conductivity_in_100_nm_grains_W_per_m_K": 15, "frequency_below_which_heat_is_carried_in_100_nm_grains_cm-1": {"50%": 134, "90%": 301}, "percent_of_heat_by_the_lowest_three_branches_in_100_nm_grains": 67, "lattice_thermal_diffusivity_mm2_per_s": 13, "isochoric_heat_capacity_MJ_per_m3_K": 2.31, "heat_carriers": {"median_free_path_nm": 100, "median_speed_km_per_s": 4.1, "median_lifetime_ps": 23, "percent_of_heat_capacity_that_carries_half_the_heat": 2.0}, "frequency_below_which_heat_is_carried_cm-1": {"50%": 110, "90%": 279}, "percent_of_heat_by_frequency_cm-1": {"0 to 50": 7, "50 to 100": 35, "100 to 150": 33, "150 to 200": 11, "200 to 250": 2, "250 to 300": 6, "300 to 350": 4, "over 350": 2}, "percent_of_heat_by_branch": {"1": 32, "2": 25, "3": 23, "4": 4, "5": 2, "6": 1, "7 to 36": 14}, "modes_that_carry_the_most_heat": [{"branch": 3, "at": "q = (1/9, 1/9, 0)", "equivalent_wavevectors": 12, "frequency_cm-1": 69, "speed_km_per_s": 7.1, "lifetime_ps": 39, "percent_of_heat": 4.1}, {"branch": 3, "at": "q = (1/9, 0, 0)", "equivalent_wavevectors": 6, "frequency_cm-1": 54, "speed_km_per_s": 8.1, "lifetime_ps": 46, "percent_of_heat": 3.6}, {"branch": 3, "at": "q = (2/9, 1/9, 1/9)", "equivalent_wavevectors": 24, "frequency_cm-1": 116, "speed_km_per_s": 6.4, "lifetime_ps": 24, "percent_of_heat": 2.9}, {"branch": 1, "at": "q = (1/9, 0, 0)", "equivalent_wavevectors": 6, "frequency_cm-1": 27, "speed_km_per_s": 4.1, "lifetime_ps": 120, "percent_of_heat": 2.5}, {"branch": 1, "at": "q = (1/9, 1/9, 0)", "equivalent_wavevectors": 12, "frequency_cm-1": 39, "speed_km_per_s": 4.2, "lifetime_ps": 68, "percent_of_heat": 2.4}, {"branch": 3, "at": "q = (1/9, 1/9, 1/9)", "equivalent_wavevectors": 8, "frequency_cm-1": 81, "speed_km_per_s": 6.8, "lifetime_ps": 43, "percent_of_heat": 2.4}, {"branch": 2, "at": "q = (1/9, 0, 0)", "equivalent_wavevectors": 6, "frequency_cm-1": 27, "speed_km_per_s": 4.1, "lifetime_ps": 110, "percent_of_heat": 2.2}, {"branch": 2, "at": "q = (1/9, 1/9, 0)", "equivalent_wavevectors": 12, "frequency_cm-1": 51, "speed_km_per_s": 5.4, "lifetime_ps": 38, "percent_of_heat": 2.2}], "heat_capacity_weighted_anharmonic_linewidth_percent_of_frequency": 0.34, "cubic_forces_at_classical_thermal_displacements_percent_of_harmonic": 9, "four_phonon_percent_of_heat_carrying_phonons_scattering": 2, "tunnelling_percent_of_conductivity": 1}, "measured": ["Measured: thermal conductivity 20 W/(m K) (polycrystal, 300 K)."], "structure": {"cell": {"a": 5.632}, "sites": [["Ru", "4a", 0, 0, 0], ["S", "8c", 0.3879, 0.3879, 0.3879]], "relaxed_in": "r²SCAN", "starting_structure": "a measured one from the Crystallography Open Database"}, "ground_state": {"method": "r²SCAN", "program": "our DFT code", "energy_above_hull_meV_per_atom": 0, "magnetic_order": "none"}, "notes_on_the_results": {"notes": ["The conductivity would be 2% higher without four-phonon scattering, and unchanged in the relaxation-time approximation.", "Our own correction for the longest sound waves, which phono3py's mesh samples poorly, gives 8% of the conductivity.", "By the fitted force constants, the lowest optical mode at Γ is 176 cm⁻¹, with 87% of its kinetic energy on Ru and 13% on S; and the lowest mode of the waves that double the cell, at X, is 117 cm⁻¹, moving the atoms mostly across the wavevector, with 65% of its kinetic energy on Ru and 35% on S.", "A separate calculation of its harmonic spectrum, by frozen waves, found no imaginary mode at its own wavevectors.", "The remaining notes are on the crystal's structure and ground state.", "An estimate puts this formula's other structure higher. It rests on a stored DFT result in ABINIT's r²SCAN, shifted by a fit to the scale of our DFT code's r²SCAN. Only the shift depends on a structure that a learned potential relaxed.", "At its size, the gap in r²SCAN is typically 20 to 40% too narrow, by our tests, and can be under half the real one."]}, "run_times": {"this_property": ["Drawing of randomly displaced supercells: 1 s on 4 vCPUs (Intel Xeon).", "Our DFT code, r²SCAN single point, 48 runs: from 7 s (60 atoms, 6 k-points) to 21 s (60 atoms, 2×2×2 k-mesh) on 16 vCPUs (AMD EPYC), summing to 9.9 min.", "Our DFT code, r²SCAN single point, 18 runs: from 13 s (36 atoms, 2×2×2 k-mesh) to 27 s (36 atoms, 9 k-points) on 4 vCPUs (AMD EPYC), summing to 5.9 min.", "Our DFT code, r²SCAN DFPT permittivity and Born charges with their ground state (12 atoms, 128 k-points, further k-points of its own for the field's response): 13 s on 16 vCPUs (AMD EPYC).", "phono3py and FourPhonon, phonon Boltzmann transport with three-phonon scattering and randomly sampled four-phonon processes, after a fit of force constants to given forces (12 atoms, 729 three-phonon q-points): 91 s on 16 vCPUs (Intel Xeon).", "Together these used 3.5 vCPU-hours."]}}